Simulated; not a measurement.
{"step": "cyclo[C(CH2CH3)CH2CH2CH2CH2]* → cyclo[C(CH2CH3)CH2CH2CH2CH]* + H*", "face": "CoSi₂(111)", "about": "Part of a network of reactions for the thermal atomic layer deposition of CoSi2 on itself. The slab was cut from the crystal at rev-vdW-DF2's lattice (a = 5.349 Å), and is 10.7 Å thick, with its lowest 50% of atoms held and Si outermost. In rev-vdW-DF2 it had the lowest surface energy of 18 endings of 9 low-index faces that aren't polar, each in its smallest cell, at chemical potentials midway between those of the film's equilibria with its two neighbouring solids. In rev-vdW-DF2's tests of this slab with Cl, CO and an adatom, a finer k-mesh than the energies' moved an energy of adsorption by up to 0.02 eV (1.6%), a wider cell (where the site was the same) by 0.01 eV (1.2%), and more held layers by 0.09 eV (7.5%), where the percentages are of those energies' mean size.", "method": "Plane-wave PAW DFT in our DFT code. rev-vdW-DF2 made the structures and vibrations, from starts that learned potentials proposed, and r²SCAN+rVV10, optB88-vdW and RPBE are single points on those structures. optB88-vdW is close kin to rev-vdW-DF2, so their agreement shows little, and RPBE has no dispersion, so it binds large fragments too weakly. A star marks what is adsorbed. Each fragment is alone in its cell on a clean face, where a film that grows is crowded and rough. Energies are electronic, with no zero-point energy unless they say so. The slab is Co36Si72, with its lowest 54 atoms held, in a cell of 1.12 nm² by 30 Å, with a dipole correction. Its k-mesh is 2×2 shifted for structures and 3×3 shifted for energies, which are extrapolated from a Gaussian smearing of 0.2 eV. Each energy had a search for lower electronic states. rev-vdW-DF2's also tested for a magnet, and the other methods have spin only where it found one. Wavenumbers are with the slab held still, so by the reduced mass the stretch of a bond to one of its atoms is too low, by up to about half where that atom is much the lighter. Reactants and products are each at their lowest found, and apart, from runs that aren't among those timed here. Atoms count as bonded within 1.22 times the sum of their covalent radii plus 0.1 Å, and hollows of different stacking aren't told apart.", "search": "The learned potential PET-MAD began 18 scans and 40 guesses with the bonds half made, and refined the lowest, which it also tried at 24 other places. Another learned potential climbed from 32 copies of the lowest tops. DFT tried 4 of the lowest paths, and a lower one may exist. Moves between sites and conformers are taken to be faster than the step. One calculator jumped between all these structures, which is the likely cause of any warning on its trajectory's energy.", "known_errors": ["Against 15 barriers of small molecules on Ru, Rh, Ir and NiAl, derived from measurements (three are those of functionals that match molecular beams, one of them RPBE), the mean absolute error was 0.41 eV (46% of the mean size) in rev-vdW-DF2, 0.50 (55%) in r²SCAN+rVV10, 0.35 (39%) in optB88-vdW and 0.16 (18%) in RPBE. On average rev-vdW-DF2 put the 7 from the gas 0.56 eV (77%) too low, the 5 splittings on the surface 0.29 eV (31%) too low and the 3 recombinations 0.28 eV (22%) too high. In rev-vdW-DF2, 29 differences between them of over 0.2 eV (0.87 on average) were 58% off, and 86% had the right sign. So rev-vdW-DF2 missed our pass mark (0.2 eV and 25%, with differences under 50% off and 85% right in sign). RPBE met it. Trends between faces are barely tested. No measured case had a halogen, a precursor or a large ligand, or was on Mo or a silicide.", "A random 162 steps were searched again on PET-MAD alone, about three times as hard and from another seed. In rev-vdW-DF2 its top was over 0.1 eV lower (about 14% of a typical barrier) in 24, and that much higher in 11. Only 10 of the lower ones were converged saddles that lead to the products, and those were at most 0.5 eV lower.", "As a test of the program alone, VASP made r²SCAN+rVV10 single points on the same structures for 1099 steps of smaller fragments without spin. Its barriers differed from our DFT code's by a mean 0.004 eV (0.6% of their mean size), and by at most 0.03."], "outcome": "The top is a saddle that was converged on DFT's forces, with a negative curvature along its mode. DFT relaxations from its two sides gave the structures before and after it. Those could stop at 0.05 eV/Å, so either may be a shelf and no true minimum.", "top_above_the_reactants_eV": {"rev-vdW-DF2": 1.05, "r²SCAN+rVV10": 1.07, "optB88-vdW": 1.13, "RPBE": 1.06, "range": "0.08 eV, 7% of their mean size (0.08 eV without RPBE)"}, "reaction_energy_eV": {"rev-vdW-DF2": 0.32, "r²SCAN+rVV10": 0.33, "optB88-vdW": 0.31, "RPBE": 0.13, "range": "0.20 eV, 73% of their mean size (0.02 eV without RPBE)", "signs": "agree"}, "rates": {"about": "By transition-state theory, at kT/h over the highest in free energy of the top and the two sides, with no tunnelling, diffusion or count of equivalent paths. Where two fragments meet, a constant is per site, and is to be multiplied by both coverages. The adsorbate's atoms vibrate harmonically on a rigid slab, with imaginary modes and those under 50 cm⁻¹ raised to that, which understates the entropy of what is loosely bound.", "°C": [200, 300, 400], "forward": {"rev-vdW-DF2_zero_point_change_to_the_top_eV": -0.2, "rev-vdW-DF2_prefactor_over_the_top_at_300_°C_per_s": "1.4e+13", "log10_rate_constant_per_s": {"rev-vdW-DF2": [4.0, 5.7, 6.9], "r²SCAN+rVV10": [3.8, 5.5, 6.8], "optB88-vdW": [3.2, 5.0, 6.3], "RPBE": [4.0, 5.7, 6.9], "range": [0.8, 0.7, 0.6], "range_without_RPBE": [0.8, 0.7, 0.6]}}, "backward": {"rev-vdW-DF2_zero_point_change_to_the_top_eV": -0.04, "rev-vdW-DF2_prefactor_over_the_top_at_300_°C_per_s": "7.3e+11", "log10_rate_constant_per_s": {"rev-vdW-DF2": [4.5, 5.8, 6.7], "r²SCAN+rVV10": [4.4, 5.7, 6.6], "optB88-vdW": [3.6, 5.0, 6.1], "RPBE": [2.4, 4.1, 5.3], "range": [2.1, 1.7, 1.4], "range_without_RPBE": [0.9, 0.8, 0.6]}}}, "in_rev-vdW-DF2": {"apart": {"cyclo[C(CH2CH3)CH2CH2CH2CH2]*": "C to 1 Si", "cyclo[C(CH2CH3)CH2CH2CH2CH]*": "no bond to the slab", "H*": "H to 1 Co and 1 Si"}, "along_the_path": {"before": {"eV_against_the_top_on_the_structures_mesh": -1.07, "parting_C9–H10_Å": 1.1, "bonded": "C to 1 Si"}, "top": {"eV_against_the_top_on_the_structures_mesh": 0.0, "parting_C9–H10_Å": 1.64, "bonded": "C to 1 Si; H to 1 Co"}, "after": {"eV_against_the_top_on_the_structures_mesh": -0.65, "parting_C9–H10_Å": 2.63, "bonded": "H to 1 Co and 1 Si"}}, "at_the_top": {"bonds_to_the_slab_Å": {"C8–Si(s)": [2.16], "H10–Co(s)": [1.6]}, "own_bonds_Å": {"C1–C5": 1.53, "C5–C8": 1.53, "C8–C9": 1.44, "C9–C12": 1.5, "C12–C15": 1.54, "C8–C18": 1.54, "C15–C18": 1.54}, "bader_charge_e": -0.32, "bader_charges_e": {"C1": 0.03, "C5": 0.06, "C8": -0.31, "C9": -0.07, "C12": 0.04, "C15": 0.03, "C18": 0.03}, "work_function_eV": {"clean": 5.15, "with_it": 4.19}, "d_band_centre_of_the_bonded_atoms_when_clean_eV": -1.26, "largest_move_of_a_slab_atom_Å": 0.23, "wavenumbers_cm-1": "403i 40 60 73 100 131 143 181 212 246 306 322 440 536 559 567 654 764 779 809 835 860 899 927 930 980 1010 1017 1038 1091 1097 1167 1186 1200 1235 1264 1279 1294 1298 1311 1356 1398 1416 1427 1434 1439 1443 1454 2875 2916 2923 2934 2942 2955 2973 2978 3003 3004 3015 3034", "structure_Å": "C1 0.00 0.00 4.28; H2 0.29 -1.04 4.49; H3 -1.03 0.14 4.64; H4 0.66 0.66 4.86; C5 0.10 0.26 2.77; H6 -0.51 -0.49 2.24; H7 1.14 0.11 2.43; C8 -0.36 1.66 2.36; C9 -1.76 1.99 2.46; H10 -2.22 2.48 0.97; H11 -2.53 1.20 2.44; C12 -1.97 3.30 3.16; H13 -2.83 3.88 2.79; H14 -2.16 3.07 4.22; C15 -0.61 4.00 2.99; H16 -0.59 4.54 2.03; H17 -0.41 4.74 3.78; C18 0.41 2.85 2.96; H19 1.32 3.09 2.40; H20 0.71 2.58 3.99; Si(s) -0.42 1.75 0.20; Co(s) -2.39 2.86 -0.58"}}, "run_times": ["a search for a fragment's poses with the learned potential PET-MAD (128 atoms): 1,083 s on 16 vCPUs (AMD EPYC).", "a search for a step's saddles with the learned potential PET-MAD (128 atoms): 1,959 s on 16 vCPUs (AMD EPYC).", "rev-vdW-DF2 search for a saddle and its ends in our DFT code, with the learned potential PET-MAD choosing the steps, 2 runs (128 atoms): 544 to 984 s each on 16 vCPUs (AMD EPYC).", "rev-vdW-DF2 relaxation of a slab in our DFT code (108 atoms): 32 s on 16 vCPUs (AMD EPYC).", "rev-vdW-DF2 single point on a slab in our DFT code, with a search for lower electronic states, 3 runs (108 to 128 atoms): 27 to 418 s each on 16 vCPUs (AMD EPYC).", "r²SCAN+rVV10 single point on a slab in our DFT code, with a search for lower electronic states, 2 runs (108 to 128 atoms): 159 to 314 s each on 16 vCPUs (AMD EPYC).", "optB88-vdW single point on a slab in our DFT code, with a search for lower electronic states, 2 runs (108 to 128 atoms): 43 to 52 s each on 16 vCPUs (AMD EPYC).", "RPBE single point on a slab in our DFT code, with a search for lower electronic states, 2 runs (108 to 128 atoms): 38 to 135 s each on 16 vCPUs (AMD EPYC, Intel Xeon).", "searches for saddles and their ends with a learned potential, and not DFT (128 atoms): 10 s on one shared H100.", "rev-vdW-DF2 force constants of an adsorbate by finite differences in our DFT code, 4 runs (128 atoms): 682 to 840 s each on 16 vCPUs (AMD EPYC, Intel Xeon)."]}